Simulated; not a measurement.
{"series": "Sc(MeCp)* (MeCp is methylcyclopentadienyl, C6H7), on the clean faces of conductors", "what_changes": "the face", "about": "These values are gathered from the members' own records, and the series may have further members that aren't given here. A pair of members is compared in the methods that have both. The methods disagree on it if two put it in opposite orders, each by more than any stated margin, and it's otherwise too close to tell if one is within that margin. Signs are counted likewise. A percentage is null where the mean size is within the margin. Agreement between methods doesn't show that they're right.", "quantities": [{"quantity": "the energy of Sc(solid) + 6 CH4(g) → Sc(MeCp)* + 8.5 H2(g), in eV", "methods_and_checks": ["Plane-wave PAW DFT. rev-vdW-DF2 made the structures and vibrations, from starts that learned potentials proposed, and r²SCAN+rVV10, optB88-vdW and RPBE are single points on those structures. optB88-vdW is close kin to rev-vdW-DF2, so their agreement shows little, and RPBE has no dispersion, so it binds large fragments too weakly. A star marks what is adsorbed. Each fragment is alone in its cell on a clean face, where a film that grows is crowded and rough. Energies are electronic, with no zero-point energy unless they say so. Against 9 binding energies of H, O and small molecules on Ru, Rh and Ir, derived from measurements, the mean absolute error was 0.33 eV (29% of the mean size) in rev-vdW-DF2, 0.49 (43%) in r²SCAN+rVV10, 0.33 (29%) in optB88-vdW and 0.29 (25%) in RPBE. In rev-vdW-DF2, all of them were too strong. RPBE's error is mostly that of NH₃ and two alkanes, which it binds too weakly or not at all. In rev-vdW-DF2, 7 differences between them of over 0.2 eV (0.61 on average) were 25% off, and 100% had the right sign. So rev-vdW-DF2 missed our pass mark (0.2 eV and 25%, with differences under 50% off and 85% right in sign). Trends between faces are barely tested. No measured case had a halogen, a precursor or a large ligand, or was on Mo or a compound. In all 26 whole reactions that were checked against tabulated enthalpies (of metal halides, carbonyls and RuO₄), all four methods put the way from the gaseous precursor to the film too far uphill, by a mean 1.6 to 1.9 eV a molecule (47% to 57% of the mean size). Their spread doesn't show this error, and how it's shared among the steps is unknown."], "members": [{"member": "Al₃Sc(111)", "rev-vdW-DF2": 3.98, "r²SCAN+rVV10": 4.53, "optB88-vdW": 3.92, "RPBE": 5.36}, {"member": "ScSi(010)", "rev-vdW-DF2": 4.98, "r²SCAN+rVV10": 5.61, "optB88-vdW": 4.88, "RPBE": 6.57}], "agreement": {"margin": 0.05, "all methods but RPBE": {"on_each_member's_sign": {"agree": 2, "disagree": 0}, "on_each_pair's_order": {"agree": 1, "disagree": 0}}, "all methods": {"on_each_member's_sign": {"agree": 2, "disagree": 0}, "on_each_pair's_order": {"agree": 1, "disagree": 0}}, "r²SCAN+rVV10 against rev-vdW-DF2": {"on_each_member's_sign": {"agree": 2, "disagree": 0}, "on_each_pair's_order": {"agree": 1, "disagree": 0}, "mean_difference": 0.59, "mean_absolute_difference_as_percent_of_the_mean_size": 13.2, "mean_absolute_difference_in_changes_between_members_as_percent_of_their_mean_size": 8.0}, "optB88-vdW against rev-vdW-DF2": {"on_each_member's_sign": {"agree": 2, "disagree": 0}, "on_each_pair's_order": {"agree": 1, "disagree": 0}, "mean_difference": -0.08, "mean_absolute_difference_as_percent_of_the_mean_size": 1.8, "mean_absolute_difference_in_changes_between_members_as_percent_of_their_mean_size": 4.0}, "RPBE against rev-vdW-DF2": {"on_each_member's_sign": {"agree": 2, "disagree": 0}, "on_each_pair's_order": {"agree": 1, "disagree": 0}, "mean_difference": 1.49, "mean_absolute_difference_as_percent_of_the_mean_size": 33.1, "mean_absolute_difference_in_changes_between_members_as_percent_of_their_mean_size": 21.0}}}]}